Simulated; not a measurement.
{"formula": "H3B3O6", "space_group": "Pnma", "property": "effective masses", "method": {"name": "r²SCAN+rVV10 without spin–orbit coupling or phonons, as the bare bands' conductivity masses, averaged over each edge's carriers at 300 K", "program": "The DFT code and BoltzTraP2 26.3.1"}, "notes": ["A carrier's mass is the harmonic mean over directions.", "The distance to the next band is the least at one k-point, among the states within 0.1 eV of the edge.", "Coordinates of k are in the reciprocal axes of the conventional cell.", "The remaining notes are on the crystal's structure and ground state.", "A real form can lie above another if it is made at high pressure or temperature. DFT can also misrank two forms, as r²SCAN puts rutile above anatase, and hcp Co above bcc.", "In a crystal of molecules, the gap in r²SCAN+rVV10 was typically 35 to 45% narrower than by G₀W₀ in our tests."], "caution": "Some of these results are doubtful; see the notes after them.", "structure": {"cell": {"a": 9.691, "b": 5.829, "c": 7.912}, "sites": [["H", "4c", 0.0403, 0.25, 0.2003], ["H", "4c", 0.2049, 0.25, -0.0155], ["H", "4c", 0.4675, 0.25, 0.0265], ["B", "4c", 0.1729, 0.25, 0.4985], ["B", "4c", 0.2934, 0.25, 0.7602], ["B", "4c", 0.4181, 0.25, 0.502], ["O", "4c", 0.0432, 0.25, 0.0752], ["O", "4c", 0.0535, 0.25, 0.4083], ["O", "4c", 0.1715, 0.25, 0.6718], ["O", "4c", 0.2964, 0.25, 0.4108], ["O", "4c", 0.2973, 0.25, 0.9323], ["O", "4c", 0.4159, 0.25, 0.6751]], "relaxed_in": "r²SCAN+rVV10", "starting_structure": "a measured one from the Crystallography Open Database"}, "values": {"electron_mass_mₑ": 0.58, "electron_masses_by_direction_mₑ": {"along b": 0.49, "along c": 0.63, "along a": 0.64}, "electron_density_of_states_mass_mₑ": 0.57, "effective_density_of_conduction_states_at_300_K_per_cm3": 1.1e+19, "conduction_bottom_at": "Γ", "distance_to_the_next_conduction_band_eV": 1.11, "hole_mass_mₑ": 3.7, "hole_masses_by_direction_mₑ": {"along a": 1.5, "along b": 10, "along c": 24}, "hole_density_of_states_mass_mₑ": 15, "effective_density_of_valence_states_at_300_K_per_cm3": 1.4e+21, "valence_top_at": "Γ", "distance_to_the_next_valence_band_eV": 0.0}, "ground_state": {"method": "r²SCAN+rVV10", "program": "dft", "energy_above_hull_meV_per_atom": 18, "magnetic_order": "none"}, "notes_on_the_results": {"notes": ["HSE06 puts the valence top near k = (0, 0, 0.33), so the holes' masses may differ from these.", "The remaining notes are on the crystal's structure and ground state.", "Its volume ends 8% smaller and its cell's b ends 7% shorter than in the measured structure from which it began. The calculation leaves out thermal and zero-point expansion.", "The crystal lies 18 meV per atom above another structure of this formula, a measured one (COD 9016135) in space group P2_1/c, whose strongest bonds, judged by their lengths, form chains."], "on_the_method": {"known_error": "We have no test on crystals of molecules or on bands as narrow as its holes', whose masses depend strongly on the functional, and whose real carriers often hop as small polarons."}}, "run_times": {"this_property": ["r²SCAN+rVV10 single point with band energies, 7 runs (48 atoms, 24 k-points): from 8 s (bands at 30 k-points) to 36 s (bands at 320 k-points) on 16 vCPUs (AMD EPYC), summing to 2.1 min.", "BoltzTraP2, band interpolation and Boltzmann transport (48 atoms, 11 bands, 436 irreducible k-points): 16 s on 4 vCPUs (AMD EPYC).", "Together these used 35 vCPU-minutes."]}}